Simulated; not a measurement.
{"formula": "NbNi2B2", "space_group": "Cmc2_1", "property": "relaxed structure and formation energy", "method": {"name": "r²SCAN", "program": "dft", "known_error": "On alloys and other crystals with few anions or none in our tests, it missed measured formation enthalpies by 0.05 eV per atom and volumes by 1.5% on average. Its competing phases and elements may have used any of our builds. Put on one zero, their energies agreed within 0.13 meV per atom in nine of ten, but about one magnetic run in fifty ended in another state."}, "notes": ["A learned potential took the relaxation's first steps, and DFT finished it. No distortion of lower symmetry was looked for, except any that an order of spins or orbitals brings, so the crystal may be unstable against one.", "The hull is built from a list of measured and predicted phases of these elements, in the same method. Most of those were relaxed by a learned potential and then loosely by DFT, which in a few left the potential's cell as it was.", "In our tests the cohesive energies of 22 transition metals missed by 0.4 eV per atom on average, and a compound carries its elements' errors in proportion.", "The states at the Fermi level are averaged over about 0.1 eV.", "A label such as Ni1 counts that element's sites, in the structure's order.", "The formation energy is relative to bcc Nb, ferromagnetic fcc Ni and α-rhombohedral B."], "values": {"formation_energy_eV_per_atom": -0.535, "energy_above_hull_meV_per_atom": 29, "cohesive_energy_eV_per_atom": 6.16, "band_gap_eV": 0.0, "states_at_fermi_level_per_eV_per_atom": 0.51, "unenhanced_sommerfeld_coefficient_mJ_per_K2_per_mol_of_atoms": 1.2, "density_g_per_cm3": 7.92, "volume_Å3_per_atom": 9.73, "magnetic_order": "none", "dimensions_of_bonding": 3, "is_polar": true, "nearest_neighbours_Å": {"B–B": 1.8, "Ni–B": 2.04, "Nb–B": 2.48}, "neighbours": {"Nb": "7 B (2 at 2.48 and 5 at 2.53 Å), 9 Ni at 2.65 to 3.00 Å and 2 Nb at 3.24 Å", "Ni1": "5 B (1 at 2.04, 2 at 2.06 and 2 at 2.08 Å), 3 Ni (1 at 2.38 and 2 at 2.39 Å) and 4 Nb (1 at 2.65, 1 at 2.71 and 2 at 2.79 Å)", "Ni2": "4 B (1 at 2.04, 2 at 2.13 and 1 at 2.20 Å), 3 Ni (1 at 2.38 and 2 at 2.39 Å) and 5 Nb (2 at 2.71, 2 at 2.74 and 1 at 3.00 Å) [NiB₄ tetrahedron, angles 99 to 119°]", "B1": "1 B at 1.80 Å, 5 Ni (1 at 2.04, 2 at 2.08 and 2 at 2.13 Å) and 3 Nb at 2.53 Å", "B2": "1 B at 1.80 Å, 4 Ni (1 at 2.04, 2 at 2.06 and 1 at 2.20 Å) and 4 Nb (2 at 2.48 and 2 at 2.53 Å)"}, "lowest_mixture_of_other_formulas": [{"formula": "NbNiB2", "space_group": "Pnma", "share_of_atoms": 0.659, "formation_energy_eV_per_atom": -0.671, "structure_is_from": "the Materials Project"}, {"formula": "Nb3Ni20B6", "space_group": "Fm-3m", "share_of_atoms": 0.341, "formation_energy_eV_per_atom": -0.358, "structure_is_from": "the Materials Project"}], "energy_above_that_mixture_meV_per_atom": 29}, "structure": {"cell": {"a": 3.239, "b": 9.597, "c": 6.261}, "sites": [["Nb", "4a", 0, 0.0847, 0], ["Ni", "4a", 0, 0.1887, 0.3924], ["Ni", "4a", 0, 0.3813, 0.1516], ["B", "4a", 0, 0.2601, 0.699], ["B", "4a", 0, 0.4332, 0.8097]], "relaxed_in": "r²SCAN", "before_relaxation": {"source": "a calculated one from the Alexandria database", "space_group": "Cmc2_1", "cell": {"a": 3.252, "b": 9.688, "c": 6.319}, "sites": [["Nb", "4a", 0, 0.0847, 0], ["Ni", "4a", 0, 0.1888, 0.3925], ["Ni", "4a", 0, 0.3812, 0.1527], ["B", "4a", 0, 0.2611, 0.6989], ["B", "4a", 0, 0.4331, 0.8092]]}}, "notes_on_the_results": {"notes": ["Another structure of this formula, one from Alexandria in space group I4/mmm, lies 16 meV per atom below the crystal. That structure has a formation energy of −0.551 eV per atom and 9.7 Å³ per atom, and is listed with 5 atoms in its primitive cell. On its own mesh of k-points, that structure's gap is zero in r²SCAN.", "No lower state came from starting with parallel or opposed spins."]}, "run_times": {"relaxation_and_ground_state": ["The learned potential PET-OMat, first guess at the structure, which DFT may not use (10 atoms): 13 s on 4 vCPUs (AMD EPYC).", "r²SCAN single point, 7 runs (10 atoms): from 7 s (324 k-points, light settings) to 35 s (864 k-points) on 4 vCPUs (Intel Xeon), summing to 2.9 min.", "r²SCAN single point, 5 runs (spin-polarised, light settings): from 9 s to 37 s (both of those: 20 atoms, 162 k-points) on 16 vCPUs, summing to 91 s.", "r²SCAN relaxation (10 atoms, 400 k-points, 6 steps): 10 s on 16 vCPUs (Intel Xeon).", "r²SCAN single point with band energies (10 atoms, 432 k-points, bands at 360 k-points): 10 s on 16 vCPUs (AMD EPYC).", "Together these used 42 vCPU-minutes."]}}